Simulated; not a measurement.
{"formula": "Ca12Ni6In", "space_group": "Im-3", "property": "Bader charges", "method": {"name": "r²SCAN, with Bader's analysis of the density", "program": "our DFT code", "known_error": "In our tests on over 100 crystals, our DFT code's and VASP's mean charges of an element differed by 0.01 e in the median, and by about 0.3 e at most, in perchlorates, where our DFT code's match a calculation with all the electrons."}, "notes": ["A Bader charge is not an oxidation state: in a salt it's usually smaller, and in an alloy it also counts how the atoms share the space.", "Our own script averages the atoms' charges, and gives any maximum of the density on a bond between two like atoms of a non-metal or metalloid to those atoms.", "Electrons between the atoms, as in an electride, count as an atom's unless the density has a maximum there.", "The remaining notes are on the crystal's structure and ground state.", "r²SCAN can give a metal moments that are too large, or that the real one lacks, and can choose the wrong order."], "structure": {"cell": {"a": 10.088}, "sites": [["Ca", "24g", 0, 0.1841, 0.3066], ["Ni", "12e", 0.1108, 0, 0.5], ["In", "2a", 0, 0, 0]], "relaxed_in": "r²SCAN", "starting_structure": "a calculated one from the Alexandria database"}, "values": {"mean_charges_e": {"Ca": 1.18, "Ni": -1.78, "In": -2.68}, "mean_basin_volumes_Å3": {"Ca": 18.3, "Ni": 35.2, "In": 67.5}, "electrons_outside_the_atoms_per_formula_unit": 0.76}, "ground_state": {"method": "r²SCAN", "program": "our DFT code", "energy_above_hull_meV_per_atom": 78, "magnetic_order": "ferromagnetic"}, "notes_on_the_results": {"notes": ["The density has maxima away from the nuclei, whose 0.76 electrons per formula unit belong to no atom.", "The basins leave out 3% of the cell, where the density is under 0.001 electrons per bohr³ or belongs to no atom."]}, "run_times": {"this_property": ["Our DFT code, r²SCAN single point with Bader charges (19 atoms, 6×6×6 k-mesh, spin-polarised): 43 s on 16 vCPUs (Intel Xeon)."]}}